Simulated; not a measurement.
{"formula": "FrPaB2O6", "space_group": "Pmn2_1", "property": "band gap", "method": {"name": "HSE06, without phonons or spin–orbit coupling, but for the values that name the coupling", "program": "dft", "known_error": "In our three tests on gaps that end in an empty f level, HSE06 without spin–orbit coupling lay 0 to 1.1 eV above the measured optical gap."}, "notes": ["The change that spin–orbit coupling makes to the gap is from HSE06 made self-consistent with it.", "Coordinates of k are in the reciprocal axes of the conventional cell.", "The remaining notes are on the crystal's structure and ground state.", "Nearly all the compounds of Fr from which the hull is built are copies of like elements' compounds, so a missing competing phase is likelier than usual.", "Few compounds of Pa have been made, so a missing competing phase is likelier than usual."], "structure": {"cell": {"a": 7.879, "b": 4.225, "c": 10.519}, "sites": [["Fr", "2a", 0, 0.0409, 0], ["Pa", "2a", 0, 0.4215, 0.3987], ["B", "4b", 0.1601, 0.5146, 0.6847], ["O", "2a", 0, 0.5333, 0.7421], ["O", "2a", 0, 0.9211, 0.398], ["O", "4b", 0.1806, 0.4338, 0.5605], ["O", "4b", 0.2048, 0.4151, 0.2596]], "relaxed_in": "r²SCAN", "starting_structure": "a guess, made by putting other elements into a known structure and scaling its cell"}, "values": {"band_gap_eV": 5.21, "gap_type": "indirect", "valence_top_at": "Γ", "conduction_bottom_at": "zone-boundary point k = (0, 0.5, 0)", "least_direct_gap_eV": 5.35, "least_direct_gap_at": "Γ", "band_gap_with_spin_orbit_eV": 4.82, "least_direct_gap_with_spin_orbit_eV": 5.04}, "ground_state": {"method": "r²SCAN", "program": "dft", "energy_above_hull_meV_per_atom": 0, "band_gap_eV": 3.6, "band_gap_with_spin_orbit_eV": 3.24, "magnetic_order": "none"}, "run_times": {"this_property": ["HSE06 single point with band energies (20 atoms, 20 k-points, bands at 7 k-points): 2.7 min on 32 vCPUs (AMD EPYC).", "HSE06 single point with band energies (20 atoms, 18 k-points, bands at 3 k-points): 1.7 min on 16 vCPUs (AMD EPYC).", "HSE06+SOC single point with band energies (20 atoms, 18 k-points, bands at 3 k-points): 7.3 min on 32 vCPUs (AMD EPYC).", "Together these used 5.8 vCPU-hours."]}}